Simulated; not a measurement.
{"formula": "KTlO", "space_group": "C2/m", "property": "surface energy and band edges", "of": {"face": "(3 1 -1)", "termination": "KTlO, with KTlO at 0.25 Å beneath it as cut"}, "method": {"name": "r²SCAN on a slab, with HSE06 for the band edges that are marked so", "program": "dft", "known_error": "In our tests on ten faces, ionisation energies were on average 0.4 eV off in HSE06 and 0.8 in r²SCAN, and up to 1.1 and 1.7 too low (MgO), and seven faces' affinities 0.3 and 0.4 eV off on average, and up to 0.9 and 1.2; the surface energy is untested."}, "notes": ["Layers, chains or molecules can stay where the learned potential left them, with forces under the limit, so the outer atoms' moves are unsure.", "The cut breaks 3.8 K–O (2.67 Å) and 3.8 Tl–O (2.43 Å) bonds per nm², for the two new faces together.", "The slab is bare and stoichiometric. A learned potential (PET-OMat) chose its cut and starting positions, from which r²SCAN relaxed it, with its middle held. A reconstruction may have been missed.", "The remaining notes are on the crystal's structure and ground state.", "The gap in r²SCAN is typically 20 to 30% too narrow, by our tests."], "structure": {"cell": {"a": 12.985, "b": 3.622, "c": 6.254, "beta": 106.86}, "sites": [["K", "4i", 0.1299, 0, 0.3473], ["Tl", "4i", 0.3621, 0, 0.1519], ["O", "4i", 0.2503, 0, 0.7837]], "relaxed_in": "r²SCAN", "starting_structure": "a measured one from the Crystallography Open Database", "slab": {"atoms": 42, "thickness_A": 18.8, "surface_cell": {"a": 7.23, "b": 7.81, "gamma": 68.4}}}, "values": {"surface_energy_J_per_m2": 0.23, "ionisation_energy_eV": 3.4, "electron_affinity_eV": 1.9, "ionisation_energy_hse06_eV": 3.61, "electron_affinity_hse06_eV": 1.75, "gap_at_face_eV": 1.5, "tensile_surface_stress_averaged_over_directions_N_per_m": 0.5, "outer_atoms_move_out_from_slab_middle_A": {"O": -0.18, "K": 0.12, "Tl": 0.16}}, "ground_state": {"method": "r²SCAN", "program": "dft", "energy_above_hull_meV_per_atom": 0, "magnetic_order": "none"}, "notes_on_the_results": {"notes": ["The values leave out spin–orbit coupling, which takes the crystal's gap from 1.50 to 1.48 eV, and can move both band edges."]}, "run_times": {"this_property": ["The learned potential PET-OMat, first guess at the structure, which DFT may not use (6 atoms): 10 s on 4 vCPUs (Intel Xeon).", "The learned potential PET-OMat, screening and relaxations of candidate slabs, 3 runs (at most 128 atoms): from 46 s (1 face) to 2.5 min (15 faces) on 16 vCPUs (Intel Xeon), summing to 4.2 min.", "r²SCAN relaxation in a fixed cell, 8 runs (cell with vacuum): from 6 s (18 atoms, 15 k-points, 6 steps) to 37 s (42 atoms, 9 k-points, 4 steps) on 16 vCPUs, summing to 2.3 min.", "r²SCAN single point, 13 runs: from 6 s (6 atoms, 81 k-points) to 41 s (24 atoms, 18 k-points, cell with vacuum) on 4 vCPUs (Intel Xeon), summing to 5.2 min.", "r²SCAN single point, 2 runs (9 k-points, cell with vacuum): 11 s (30 atoms) and 26 s (42 atoms) on 16 vCPUs (Intel Xeon).", "r²SCAN single point with band energies, 4 runs (cell with vacuum): from 16 s (24 atoms, 24 k-points, bands at 26 k-points) to 37 s (42 atoms, 9 k-points, bands at 20 k-points) on 16 vCPUs (Intel Xeon), summing to 1.8 min.", "r²SCAN single point with band energies, 2 runs (6 atoms, bands at 1 k-point): 8 s (72 k-points) and 10 s (135 k-points) on 4 vCPUs (Intel Xeon).", "HSE06 single point with band energies (6 atoms, 135 k-points, bands at 4 k-points): 8 s on 16 vCPUs (AMD EPYC).", "HSE06 single point, 4 runs (cell with vacuum): from 12 s (18 atoms, 8 k-points) to 32 s (30 atoms, 4 k-points) on 16 vCPUs, summing to 1.8 min.", "Together these used 3.3 vCPU-hours.", "These runs were for 4 cuts of its faces together."]}}